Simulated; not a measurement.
{"formula": "Mg3CuGa2", "space_group": "Pnma", "property": "plasma frequency and Fermi velocity", "method": {"name": "r²SCAN", "program": "The DFT code and BoltzTraP2 26.3.1", "known_error": "In our tests on 28 metals, its plasma frequencies missed the measured ones by 13% in the median and were mostly too high, most of all in the magnets Fe and FeSn, at 1.7 and 2.6 times the measured."}, "notes": ["BoltzTraP2 interpolated the bands from 1526 irreducible k-points. The sums over the Fermi surface are at 300 K, without spin–orbit coupling. The plasma frequency is Drude's, unscreened. All electrons are taken to have one mean free path λ, which isn't calculated. Correlations that make electrons heavier are left out."], "structure": {"cell": {"a": 10.562, "b": 4.26, "c": 9.613}, "sites": [["Mg", "4c", 0.0396, 0.25, 0.1274], ["Mg", "4c", 0.2169, 0.25, 0.8261], ["Mg", "4c", 0.3535, 0.25, 0.0964], ["Cu", "4c", 0.1105, 0.25, 0.4054], ["Ga", "4c", 0.3123, 0.25, 0.5284], ["Ga", "4c", 0.4866, 0.25, 0.8274]], "relaxed_in": "r²SCAN", "starting_structure": "a calculated one from the Alexandria database"}, "values": {"plasma_frequency_eV": 4.46, "rms_fermi_velocity_1e5_m_per_s": 7.1, "resistivity_times_mean_free_path_1e-16_ohm_m2": 19.0, "lowest_plasma_frequency_eV": 3.3, "highest_plasma_frequency_eV": 5.73, "resistivity_times_mean_free_path_along_best_axis_1e-16_ohm_m2": 12.2, "resistivity_times_mean_free_path_along_worst_axis_1e-16_ohm_m2": 31.0}, "ground_state": {"method": "r²SCAN", "program": "dft", "energy_above_hull_meV_per_atom": 42, "magnetic_order": "none"}, "notes_on_the_results": {"notes": ["The plasma frequency is 5.73 eV along b, 3.99 along c and 3.30 along a, with a root mean square of 4.46. On their own k-mesh, these sums have 0.27 states per eV and atom at the Fermi level.", "The resistivity times λ is 12.2 × 10⁻¹⁶ Ω m² along b, 22.7 along c and 31.0 along a, with a harmonic mean of 19.0."]}, "run_times": {"this_property": ["r²SCAN single point with band energies, 10 runs (24 atoms, 108 k-points): from 16 s (bands at 46 k-points) to 2.0 min (bands at 320 k-points) on 16 vCPUs, summing to 11 min.", "BoltzTraP2, band interpolation and Boltzmann transport, 5 runs (24 atoms): from 4 s (14 bands, 46 irreducible k-points) to 15 s (14 bands, 1,526 irreducible k-points) on 4 vCPUs (AMD EPYC), summing to 36 s.", "Together these used 2.9 vCPU-hours."]}}